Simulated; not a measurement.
{"material": "I4₁/amd Sn(101) on Pm-3m HoMg(110)", "family": "joints between two conductors", "design": {"substrate": "HoMg", "film": "Sn", "fit": 1}, "method": "One abrupt interface between two stoichiometric slabs in vacuum, at 0 K, with the film strained to the substrate. Indices are on the axes of each space group's standard setting. Each crystal was relaxed beforehand in r²SCAN+rVV10 in VASP. The learned potential PET-MAD ranked its faces and endings, and with D3 chose the arrangement, and but for magnetic metals and some other magnets set the film's thinning and inner displacements and each slab's far face, which DFT holds as they are. r²SCAN+rVV10 in our DFT code (PAW, 480 eV, dipole correction) relaxed up to 6 Å on each side of the interface, and the same atoms of each slab alone, for up to three pairs of endings. The values are those of the pair with the highest work of separation less the cost of its two cuts, which is the potential's less what the bare slabs gain in DFT.", "check_against_measurements": {"summary": "The works were compared with published values for 30 pairs. The 6 pairs of solid elements, whose values rest on estimated surface energies, were 0.27 J/m² off (root mean square), but the 24 of a metal on a carbide, nitride or boride, mostly measured as liquid drops and then raised by 28% (the median by which the solid metals' calculated surface energies exceed their liquids' measured surface tensions), were 1.3 J/m² too high on average, and their differences hardly beat predicting none (1.15 against 1.26 J/m²). The work functions of 41 faces, nearly all of elements, were 0.31 eV off, and 0.11 eV too low on average. Works between other compounds, and the distance, are unchecked. About a fifth of the library was added after this comparison: most of its magnets, ordered alloys and semimetals, every crystal of over 24 atoms, and those with Pr, Nd or a noble gas.", "properties": {"work of separation": {"bar": "missed, with an error in a change of 1.18 J/m², against a bar of 0.45 and 1.44 for predicting no change", "least_change_taken_as_resolved": "1.45 J/m²"}, "contact potential": {"bar": "missed, with an error in a change of 0.41 eV, against a bar of 0.30 and 0.82 for predicting no change", "least_change_taken_as_resolved": "0.45 eV"}}}, "known_limit": "Where our DFT code holds a lanthanide's 4f shell in the core, it uses pslibrary's PAW files with an added f projector. That projector was set by agreement with VASP, so a repeat in VASP isn't wholly independent.", "warnings": ["The 4f electrons of Ho are held in the core, as for a trivalent atom, by pslibrary's PAW files with an added f projector that was set by agreement with VASP.", "Nothing tests how far the two crystals would react in time, or whether this interface could be grown. Other faces, endings or oxygen contents can give very different values."], "caution": "Some of these results are doubtful; see the notes after them.", "substrate": {"formula": "HoMg", "space_group": "Pm-3m", "lattice_lengths_A": [3.764, 3.764, 3.764], "face": "(110)", "cells_in_the_ending": 1, "outer_planes_before_relaxing": "HoMg, HoMg at 2.7 Å", "on_the_relaxed_bare_face": "each element's outermost atom lies at a depth of 0.0 Å for Mg and 0.2 Å for Ho", "bare_work_function_eV": 3.74}, "film": {"formula": "Sn", "space_group": "I4_1/amd", "lattice_lengths_A": [5.836, 5.836, 3.185], "face": "(101)", "cells_in_the_ending": 1, "outer_planes_before_relaxing": "Sn, Sn at 0.7 Å, Sn at 2.8 Å", "note": "The lattice lengths are the unstrained crystal's, and the bare levels the strained film's.", "bare_work_function_eV": 4.08}, "fit": "4 cells of Sn(101) on 4 of HoMg(110), with [1-3-1] along [1-12], in 80.1 Å² and 80 atoms; the film is strained by +4.9% and −1.6% in the plane and −1.3% along its normal", "values": {"work_of_separation_J_per_m2": 2.11, "shortest_distance_across_A": 2.89, "contact_potential_eV": 0.33}, "standard_errors": {}, "definitions": {"work_of_separation_J_per_m2": "The energy to part the interface into two relaxed slabs, with the film still strained.", "shortest_distance_across_A": "The shortest distance between an atom of the substrate and one of the film.", "contact_potential_eV": "The film's work function less the substrate's, on the bare faces that join."}, "search": ["the learned potential PET-MAD, with D3's dispersion, relaxed 32 placings, and has a work of separation of 2.12 J/m² for this one", "HoMg ends, before relaxing and in one cell of its face, in HoMg, HoMg at 2.7 Å", "Sn ends, before relaxing and in one cell of its face, in Sn, Sn at 0.7 Å, Sn at 2.8 Å", "the potential has no spin, and was given Y in place of Ho"], "other_endings": [], "bonding": "shortest distance across 2.89 Å (Sn–Mg, the film's atom first); contacts within 1.17 times their covalent radii and 0.7 Å of both atoms' shortest: Sn–Mg 8.7 per nm² at 2.89–3.26 Å, Sn–Ho 18.7 per nm² at 3.03–3.58 Å", "structure": {"cell_A": [[7.527, 5.323, 0.0], [-7.527, 5.323, 0.0], [0.0, 0.0, 38.4]], "symbols": "Ho Mg Ho Mg Ho Mg Ho Mg Ho Mg Ho Mg Ho Mg Ho Mg Ho Mg Ho Mg Ho Mg Ho Mg Ho Mg Ho Mg Ho Mg Ho Mg Ho Mg Ho Mg Ho Mg Ho Mg Sn Sn Sn Sn Sn Sn Sn Sn Sn Sn Sn Sn Sn Sn Sn Sn Sn Sn Sn Sn Sn Sn Sn Sn Sn Sn Sn Sn Sn Sn Sn Sn Sn Sn Sn Sn Sn Sn Sn Sn", "substrate_atoms": 40, "positions_from_the_learned_potential_A": [[-3.76, 5.31, 7.16], [-1.88, 7.97, 7.0], [3.76, 2.66, 9.69], [-1.88, 5.32, 9.77], [-3.76, 5.32, 12.41], [-1.88, 7.98, 12.41], [-3.73, 7.99, 15.02], [-1.7, 5.3, 15.24], [-3.72, 5.31, 17.65], [-2.03, 8.07, 17.81], [-0.0, 10.63, 7.16], [1.88, 2.65, 7.0], [-0.0, 2.66, 9.69], [-5.65, 5.32, 9.77], [0.0, 0.0, 12.41], [1.88, 2.66, 12.41], [-0.01, 2.62, 14.97], [-5.66, 5.35, 15.06], [0.04, 0.03, 17.73], [1.82, 2.77, 17.52], [-0.0, 5.31, 7.16], [1.88, 7.97, 7.0], [-0.0, 7.98, 9.69], [1.88, 5.32, 9.77], [0.0, 5.32, 12.41], [1.88, 7.98, 12.41], [0.01, 8.01, 15.16], [1.73, 5.28, 15.25], [-0.04, 5.41, 18.57], [1.86, 8.08, 17.9], [3.76, 5.31, 7.16], [-1.88, 2.65, 7.0], [3.76, 7.98, 9.69], [5.65, 5.32, 9.77], [3.76, 5.32, 12.41], [-1.88, 2.66, 12.41], [-3.8, 2.69, 15.05], [5.66, 5.34, 15.09], [3.72, 5.54, 17.7], [-1.68, 2.74, 17.61], [6.23, 4.46, 31.4], [-2.38, 3.02, 30.82], [5.79, 6.05, 28.85], [-2.8, 4.5, 28.16], [-2.23, 2.26, 26.11], [6.12, 4.72, 25.32], [-2.7, 3.76, 23.16], [5.52, 6.23, 22.89], [-2.54, 6.29, 20.4], [-3.19, 3.14, 20.04], [2.47, 7.12, 31.4], [-6.14, 5.68, 30.82], [2.02, 8.72, 28.85], [0.97, 1.84, 28.16], [-5.99, 4.92, 26.11], [2.36, 7.38, 25.32], [0.94, 1.58, 22.98], [-5.68, 4.06, 22.87], [0.27, 2.51, 20.13], [-5.51, 5.18, 20.13], [-3.18, 5.79, 31.4], [3.27, 4.35, 30.82], [-3.62, 7.38, 28.85], [2.85, 5.83, 28.16], [3.41, 3.59, 26.11], [-3.29, 6.05, 25.32], [2.7, 5.29, 23.25], [-3.73, 7.82, 22.75], [2.22, 6.46, 20.53], [3.2, 3.51, 19.96], [0.59, 3.13, 31.4], [-0.5, 7.01, 30.82], [0.14, 4.72, 28.85], [-0.92, 8.5, 28.16], [-0.35, 6.25, 26.11], [0.48, 3.39, 25.32], [-0.73, 7.87, 23.25], [-0.24, 5.06, 22.09], [5.62, 5.55, 20.11], [-0.18, 8.37, 20.2]], "relaxed_positions_A": [[-3.76, 5.31, 7.16], [-1.88, 7.97, 7.0], [3.76, 2.66, 9.69], [-1.88, 5.32, 9.77], [-3.76, 5.32, 12.41], [-1.88, 7.98, 12.41], [-3.72, 8.0, 14.98], [-1.73, 5.32, 15.18], [-3.71, 5.27, 17.6], [-2.03, 8.07, 17.76], [-0.0, 10.63, 7.16], [1.88, 2.65, 7.0], [-0.0, 2.66, 9.69], [-5.65, 5.32, 9.77], [0.0, 0.0, 12.41], [1.88, 2.66, 12.41], [-0.0, 2.62, 14.91], [-5.64, 5.36, 15.02], [0.03, 0.03, 17.62], [1.85, 2.76, 17.47], [-0.0, 5.31, 7.16], [1.88, 7.97, 7.0], [-0.0, 7.98, 9.69], [1.88, 5.32, 9.77], [0.0, 5.32, 12.41], [1.88, 7.98, 12.41], [-0.01, 8.04, 15.1], [1.75, 5.3, 15.19], [-0.05, 5.43, 18.49], [1.84, 8.08, 17.79], [3.76, 5.31, 7.16], [-1.88, 2.65, 7.0], [3.76, 7.98, 9.69], [5.65, 5.32, 9.77], [3.76, 5.32, 12.41], [-1.88, 2.66, 12.41], [-3.79, 2.69, 15.02], [5.63, 5.35, 15.05], [3.73, 5.57, 17.65], [-1.67, 2.73, 17.55], [6.16, 4.52, 31.28], [-2.45, 3.08, 30.7], [5.71, 6.11, 28.73], [-2.87, 4.56, 28.04], [-2.31, 2.32, 26.0], [6.05, 4.78, 25.2], [-2.71, 3.82, 23.02], [5.51, 6.26, 22.73], [-2.59, 6.19, 20.36], [-3.21, 3.1, 19.96], [2.39, 7.18, 31.28], [-6.22, 5.74, 30.7], [1.95, 8.77, 28.73], [0.89, 1.9, 28.04], [-6.07, 4.98, 26.0], [2.28, 7.44, 25.2], [0.91, 1.52, 22.97], [-5.69, 3.97, 22.69], [0.35, 2.54, 20.15], [-5.55, 5.17, 20.0], [-3.25, 5.85, 31.28], [3.19, 4.41, 30.7], [-3.7, 7.44, 28.73], [2.77, 5.89, 28.04], [3.34, 3.65, 26.0], [-3.36, 6.11, 25.2], [2.68, 5.29, 23.16], [-3.74, 7.76, 22.59], [2.18, 6.48, 20.47], [3.18, 3.6, 19.92], [0.51, 3.19, 31.28], [-0.57, 7.07, 30.7], [0.07, 4.78, 28.73], [-0.99, 8.55, 28.04], [-0.42, 6.31, 26.0], [0.4, 3.45, 25.2], [-0.79, 7.89, 23.19], [-0.22, 5.06, 21.95], [5.67, 5.53, 20.0], [-0.22, 8.36, 20.19]], "largest_force_eV_per_A": 0.045}, "notes_on_the_results": {"warnings": ["The joined cell has rearranged, moving an atom of Sn in Sn by 1.9 Å, and another search could end elsewhere."]}, "run_times": ["structure search with the learned potential PET-MAD and D3 (80 atoms): 132 s on 16 vCPUs (AMD EPYC).", "r²SCAN+rVV10 relaxation of a slab in our DFT code, 3 runs (40 to 80 atoms): 36 to 104 s each on 16 vCPUs (AMD EPYC).", "r²SCAN+rVV10 single point of a slab in our DFT code, 3 runs (40 to 80 atoms): 21 to 145 s each on 16 vCPUs (AMD EPYC)."]}